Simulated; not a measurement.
{"formula": "Ti3IrS6", "space_group": "R-3", "property": "electric field gradients and quadrupole couplings", "method": {"name": "r²SCAN", "program": "dft", "known_error": "These runs use's own PAW data, which differ from the ground state's."}, "notes": ["The gradients are for atoms at rest. Vzz is the tensor's principal value of largest size. A coupling is the size of eQVzz/h, for the isotope's tabulated quadrupole moment Q (Stone, IAEA, INDC(NDS)-0833, 2021). A site's number counts its element's sites in the structure's order.", "Spin–orbit coupling is left out, which can move the gradients at and beside Ir. In our tests it moved some heavy elements' by next to nothing, and Bi's in Bi₂Se₃ by over half."], "caution": "Some of these results are doubtful; see the notes after them.", "structure": {"cell": {"a": 5.885, "c": 17.139}, "sites": [["Ti", "3a", 0, 0, 0], ["Ti", "6c", 0, 0, 0.3286], ["Ir", "3b", 0, 0, 0.5], ["S", "18f", 0.0016, 0.3386, 0.2487]], "relaxed_in": "r²SCAN", "starting_structure": "a calculated one from the Alexandria database"}, "values": {"sites": {"Ti1": {"Vzz_1e21_V_per_m2": -1.41, "asymmetry": 0.0, "isotope": "49Ti", "quadrupole_coupling_size_MHz": 8.4, "highest_NQR_line_MHz": 1.8}, "Ti2": {"Vzz_1e21_V_per_m2": -1.87, "asymmetry": 0.0, "isotope": "49Ti", "quadrupole_coupling_size_MHz": 11.2, "highest_NQR_line_MHz": 2.4}, "Ir": {"Vzz_1e21_V_per_m2": 1.56, "asymmetry": 0.0, "Vzz_axis": "along c", "isotope": "191Ir", "quadrupole_coupling_size_MHz": 30.8, "highest_NQR_line_MHz": 15.4}, "S": {"Vzz_1e21_V_per_m2": 7.62, "asymmetry": 0.25, "isotope": "33S", "quadrupole_coupling_size_MHz": 12.8, "highest_NQR_line_MHz": 6.46}}}, "ground_state": {"method": "r²SCAN", "program": "dft", "energy_above_hull_meV_per_atom": 20, "magnetic_order": "none"}, "notes_on_the_results": {"notes": ["By Löwdin's projections in the DFT code, Ir's d orbitals hold 7.89 electrons, and dxy + dx²−y² − (dxz + dyz)/2 − dz² is +0.11, with z along the axis of Vzz. These counts move charge from anions to cations, so they compare only between sites with like neighbours, and to about 0.03 electron. A positive imbalance makes Vzz more positive, but uneven p orbitals, which aren't counted, often outweigh it.", "The gradient at Ir is less sure than the known error says.", "At Ti1, Ti2 and S, a coarser mesh of k-points may change the gradient by up to a quarter, or by 0.04 × 10²¹ V/m² where it is small."]}, "run_times": {"this_property": ["r²SCAN single point with electric field gradients (10 atoms, 14×14×14 k-mesh): 98 s on 4 vCPUs (Intel Xeon).", "r²SCAN single point with electric field gradients on a coarser k-mesh as a check (10 atoms, 11×11×11 k-mesh): 31 s on 4 vCPUs (Intel Xeon).", "r²SCAN single point (10 atoms, 648 k-points): 11 s on 16 vCPUs (AMD EPYC).", "Together these used 12 vCPU-minutes."]}}